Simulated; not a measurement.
{"formula": "Zr3NbV8", "space_group": "R3m", "property": "relaxed structure and formation energy", "method": {"name": "r²SCAN", "program": "dft", "known_error": "On magnetic metals in our tests, it missed measured formation enthalpies by 0.08 eV per atom and volumes by 2% on average. Its competing phases and elements may have used any of our builds. Put on one zero, their energies agreed within 0.13 meV per atom in nine of ten, but about one magnetic run in fifty ended in another state."}, "notes": ["A learned potential took the relaxation's first steps, and DFT finished it. No distortion of lower symmetry was looked for, except any that an order of spins or orbitals brings, so the crystal may be unstable against one.", "The hull is built from a list of measured and predicted phases of these elements, in the same method. Most of those were relaxed by a learned potential and then loosely by DFT, which in a few left the potential's cell as it was.", "In our tests the cohesive energies of 22 transition metals missed by 0.4 eV per atom on average, and a compound carries its elements' errors in proportion.", "The states at the Fermi level are averaged over about 0.1 eV.", "A label such as Zr1 counts that element's sites, in the structure's order.", "The formation energy is relative to ω-Zr (lower in r²SCAN than its usual form), bcc Nb and bcc V.", "Our list of phases has no other structure of this formula, so none was compared.", "r²SCAN can give a metal moments that are too large, or that the real one lacks, and can choose the wrong order."], "caution": "Some of these results are doubtful; see the notes after them.", "structure": {"cell": {"a": 5.184, "c": 25.502}, "sites": [["Zr", "3a", 0, 0, 0], ["Zr", "3a", 0, 0, 0.1252], ["Zr", "3a", 0, 0, 0.503], ["Nb", "3a", 0, 0, 0.626], ["V", "3a", 0, 0, 0.3135], ["V", "3a", 0, 0, 0.8141], ["V", "9b", 0.1652, 0.8348, 0.8992], ["V", "9b", 0.1686, 0.8314, 0.3944]], "relaxed_in": "r²SCAN", "before_relaxation": {"source": "a calculated one from the Alexandria database", "space_group": "R3m", "cell": {"a": 5.146, "c": 25.526}, "sites": [["Zr", "3a", 0, 0, 0], ["Zr", "3a", 0, 0, 0.1259], ["Zr", "3a", 0, 0, 0.5024], ["Nb", "3a", 0, 0, 0.6262], ["V", "3a", 0, 0, 0.313], ["V", "3a", 0, 0, 0.8146], ["V", "9b", 0.1655, 0.8345, 0.8988], ["V", "9b", 0.168, 0.832, 0.3948]]}}, "values": {"formation_energy_eV_per_atom": 0.048, "energy_above_hull_meV_per_atom": 64, "cohesive_energy_eV_per_atom": 5.02, "band_gap_eV": 0.0, "states_at_fermi_level_per_eV_per_atom": 1.53, "unenhanced_sommerfeld_coefficient_mJ_per_K2_per_mol_of_atoms": 3.6, "density_g_per_cm3": 6.5, "volume_Å3_per_atom": 16.48, "magnetic_order": "ferrimagnetic", "kind_of_order_is_decided_in_this_method": false, "net_moment_μB_per_formula_unit": 2.96, "dimensions_of_bonding": 3, "is_polar": true, "nearest_neighbours_Å": {"V–V": 2.56, "Zr–V": 2.97, "Nb–V": 2.99}, "neighbours": {"Zr1": "12 V (3 at 2.97, 6 at 3.02 and 3 at 3.04 Å), 3 Nb at 3.17 Å and 1 Zr at 3.19 Å", "Zr2": "12 V (3 at 3.05, 6 at 3.06 and 3 at 3.13 Å) and 4 Zr (1 at 3.19 and 3 at 3.20 Å)", "Zr3": "12 V (9 at 3.05 and 3 at 3.16 Å), 1 Nb at 3.14 Å and 3 Zr at 3.20 Å", "Nb": "12 V (3 at 2.99, 6 at 3.01 and 3 at 3.04 Å) and 4 Zr (1 at 3.14 and 3 at 3.17 Å)", "V1": "6 V at 2.56 Å, 3 Zr at 3.04 Å and 3 Nb at 3.04 Å [icosahedron]", "V2": "6 V (3 at 2.63 and 3 at 2.65 Å) and 6 Zr at 3.05 Å [icosahedron]", "V3": "6 V at 2.56 to 2.63 Å, 4 Zr (1 at 2.97, 2 at 3.05 and 1 at 3.13 Å) and 2 Nb at 3.01 Å [icosahedron]", "V4": "6 V (3 at 2.56, 2 at 2.62 and 1 at 2.65 Å), 1 Nb at 2.99 Å and 5 Zr (2 at 3.02, 2 at 3.06 and 1 at 3.16 Å) [icosahedron]"}, "lowest_mixture_of_other_formulas": [{"formula": "V", "share_of_atoms": 0.5}, {"formula": "NbV2", "space_group": "P6_3/mmc", "share_of_atoms": 0.25, "formation_energy_eV_per_atom": -0.063, "structure_is_by_analogy": true}, {"formula": "Zr", "share_of_atoms": 0.25}], "energy_above_that_mixture_meV_per_atom": 64}, "notes_on_the_results": {"notes": ["In a separate calculation of its elastic constants at 0 K, a strain lowered the structure's energy, so it came out mechanically unstable. These values are for it undistorted.", "The magnetic order is undecided, since the lowest states are too close to rank with confidence."]}, "run_times": {"relaxation_and_ground_state": ["The learned potential PET-OMat, first guess at the structure, which DFT may not use (12 atoms): 8 s on 4 vCPUs (AMD EPYC).", "r²SCAN single point, 3 runs (12 atoms, spin-polarised): from 3.4 min (49 k-points) to 6.2 min (196 k-points, light settings) on 4 vCPUs (AMD EPYC), summing to 15 min.", "r²SCAN single point, 4 runs (12 atoms, 196 k-points, spin-polarised, light settings): 2.0 to 5.1 min each on 16 vCPUs (AMD EPYC), summing to 16 min.", "r²SCAN relaxation, 2 runs (spin-polarised): 40 s (12 atoms, 242 k-points, 6 steps) and 2.1 min (24 atoms, 98 k-points, 9 steps) on 16 vCPUs (AMD EPYC).", "r²SCAN single point, 7 runs (12 atoms, 196 k-points, light settings): from 17 s to 88 s (spin-polarised) on 4 vCPUs (AMD EPYC), summing to 5.8 min.", "r²SCAN single point, 38 runs (spin-polarised): from 21 s to 2.6 min (both of those: 12 atoms, 196 k-points, light settings) on 16 vCPUs (AMD EPYC), summing to 36 min.", "r²SCAN single point with band energies (12 atoms, 512 k-points, bands at 150 k-points, spin-polarised): 54 s on 16 vCPUs (AMD EPYC).", "Together these used 16 vCPU-hours."]}}